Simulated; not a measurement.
{"formula": "CaLaB12", "space_group": "Fm-3m", "property": "orbital make-up of the electronic states", "method": {"name": "r²SCAN, with Löwdin's projections of the states", "program": "our DFT code", "known_error": "In our tests on 61 crystals, our DFT code and VASP agreed within 0.05 eV on a centre and 1 point on a share nine times in ten, but another choice of orbitals often changes a share by 10 to 60% of itself, and typically moves a centre by 0.1 eV, or by 0.3 for an early metal's d and 0.7 for a metal's p."}, "notes": ["Our DFT code projects the states on free atoms' orbitals, made orthogonal by Löwdin's method, and our own script averages over energy, so counts and shares are approximate.", "A shell's centre is the mean energy of the middle 80% of its filled states, over all its element's atoms, and its marks are the means around their 10% and 90% points. Its count includes its share of the bonds, so a formally empty shell has one too.", "Energies are from the Fermi level, and states are counted down to −12 eV, or −17 for La 5d and B 2p. A shell may have gaps between its marks, so its centre is a mean and needn't be a level. Weight in a distant band can pull a mark far out, and the centre too.", "Densities of states are of both spins, and are converged to about 5%, except beside narrow peaks and in dips. Those at the Fermi level are averaged over about 0.1 eV, so beside a steep edge they take in its tail.", "The rest of the states lies in shells that aren't named, such as most elements' outer s, or in no orbital, as between the atoms. Most metals' empty p shells aren't projected on, so their neighbours' counts and shares take in part of that weight.", "The empty d shell of Ca is projected on for the shares, and not for the counts.", "The d shells of Ca and La are wide enough to take in part of the neighbours' states, so their weight in the filled states and at the Fermi level can be too high.", "The f shell of La is empty in the free atom, so its count is mixed in from other states, and its weight in the filled states and at the Fermi level depends much on the projection."], "values": {"filled_shells": {"La 5d": {"electrons_per_atom": 1.6, "centre_eV": -4.79, "lower_mark_eV": -10.1, "upper_mark_eV": -0.5}, "La 4f": {"electrons_per_atom": 0.2, "centre_eV": -2.99, "lower_mark_eV": -6.7, "upper_mark_eV": -0.3}, "B 2p": {"electrons_per_atom": 2.5, "centre_eV": -5.51, "lower_mark_eV": -11.6, "upper_mark_eV": -2.5}}, "states_at_the_fermi_level_per_eV_per_atom": 0.073, "mean_states_per_eV_per_atom_in_ranges_from_the_fermi_level": {"−1.5 to 0 eV": 0.054, "−0.3 to 0 eV": 0.077, "0 to 0.3 eV": 0.081, "0 to 1.5 eV": 0.18}, "shares_at_the_fermi_level_percent": {"B 2p": 49, "La 5d": 30, "La 4f": 9, "Ca 3d": 9, "the rest": 3}, "states_at_the_fermi_level_per_eV_per_atom_of_its_element": {"Ca 3d": 0.093, "La 5d": 0.3, "La 4f": 0.096, "B 2p": 0.042}}, "structure": {"cell": {"a": 8.286}, "sites": [["Ca", "4a", 0, 0, 0], ["La", "4b", 0.5, 0.5, 0.5], ["B", "48g", 0.1004, 0.25, 0.25]], "relaxed_in": "r²SCAN", "starting_structure": "a calculated one from the Alexandria database"}, "ground_state": {"method": "r²SCAN", "program": "our DFT code", "energy_above_hull_meV_per_atom": 1, "magnetic_order": "none"}, "notes_on_the_results": {"notes": ["Within 1.5 eV of the Fermi level the density of states, per eV and atom and averaged over about 0.1 eV, is highest (0.50) at the upper end of that range. Within 1.5 eV of the Fermi level it is lowest (0.034) at −1.05 eV."]}, "run_times": {"this_property": ["Our DFT code, r²SCAN single point with density of states, 2 runs (14 atoms, 8×8×8 k-mesh, 14×14×14 k-mesh for the density of states): 7 to 9 s each on 16 vCPUs (AMD EPYC).", "Of these, the runs added for the analysis of the shells (methods run: r²SCAN) used 1.9 vCPU-minutes.", "Of these, the runs added for the analysis of the Fermi level (methods run: r²SCAN) used 2.4 vCPU-minutes.", "A calculation may also rest on runs that weren't added for it."]}}